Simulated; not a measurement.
{"formula": "Mo2GaC", "space_group": "P6_3/mmc", "property": "a calculation that gave no result", "of": {"calculation": "a search for hops in a learned potential", "settings": {"ion": "Mo", "by": "vacancy"}}, "method": {"name": "a search for hops in a learned potential, for the crystal as relaxed in r²SCAN", "program": "UPET 0.3.1, and the DFT code"}, "structure": {"cell": {"a": 3.056, "c": 13.09}, "sites": [["Mo", "4f", "1/3", "2/3", 0.5889], ["Ga", "2c", "1/3", "2/3", 0.25], ["C", "2a", 0, 0, 0]], "relaxed_in": "r²SCAN", "starting_structure": "a calculated one from the Materials Project"}, "ground_state": {"method": "r²SCAN", "program": "dft", "energy_above_hull_meV_per_atom": 46, "magnetic_order": "none"}, "notes_on_the_results": {"notes": ["No barrier is given for Mo by vacancies, since the lowest path that was found between Mo's own sites needs a hop of 5.21 Å, while Ga's lie 2.75 Å from them, so that a cycle of jumps through those, which isn't tried, may be lower. So DFT had no sound path to calculate. The search ran in the learned potential PET-MAD, in a supercell of 72 atoms that repeats every 9.2 Å, with the crystal's lattice held. The vacancy and its saddles were then relaxed again in a cell of 288 atoms (16.0 Å), whose energies are given. Energies are counted from the vacancy's lowest form. The hops are one of 5.21 Å, with its saddle at 3.43 eV in the smaller cell; one of 4.22 Å along c, at 3.54 eV; one of 3.06 Å along a, at 3.66 eV in the smaller cell; one of 2.92 Å along ⟨2 −2 1⟩, at 4.22 eV; one of 4.23 Å, at 6.80 eV. A saddle that is given only for the smaller cell couldn't be followed into the larger. As the potential relaxes them, without DFT, the hops that it followed to a saddle cross the crystal in the ab plane at 3.43 eV, which fails a check and may be far off. That figure doesn't count as a value. Every barrier, place, length and energy here, but the perfect crystal's, comes from structures that the learned potential relaxed and DFT didn't. Within one search, any second potential only recalculates the energies, with no atom moved, and its figures aren't given here."]}, "run_times": {"this_calculation": ["The learned potential PET-MAD, relaxations and nudged elastic bands for a vacancy's hops, then single points of the smaller cell in PET-OMat (71 atoms, at least 5 paths, minima and saddles relaxed again with 287 atoms): 72 min on 16 vCPUs (AMD EPYC)."]}}